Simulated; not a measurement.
{"formula": "SrN", "space_group": "C2/m", "property": "vacancy", "of": {"defect": "N vacancy", "site": ["N", "4i", 0.2545, 0, 0.7516], "charge": 0}, "method": {"name": "r²SCAN supercell, relaxed in a fixed cell", "program": "dft", "known_error": "In 25 pure metals the vacancy's energy was 0.3 eV from the measured one on average and up to 1.1 eV off, and five vacancies other than O's in compounds with a gap were 0.2 to 1.1 eV too low; no alloy or metallic compound was checked, and of magnetic compounds only two oxides, whose O vacancies were 0.3 and 0.9 eV too high."}, "notes": ["It is in an antiferromagnetic supercell of 64 atoms that repeats every 10.8 Å.", "In the compound the chemical potential of N is at most its element's, and wherever it is lower, the vacancy costs less by as much.", "Only the neutral defect was calculated, though in a crystal with a gap a charged one may cost less.", "An element's sites are numbered in the order in which the structure lists them.", "The remaining notes are on the crystal's structure and ground state.", "r²SCAN can choose the wrong magnetic order, or give one to a crystal that really has none."], "caution": "The crystal's structure or ground state is in some doubt; see the notes after the results.", "values": {"formation_energy_with_its_atom_put_in_its_element_eV": 1.37, "the_same_with_no_atom_moved_eV": 2.22, "element_as": "N₂ molecules", "change_of_net_moment_muB": 1.0}, "structure": {"cell": {"a": 13.492, "b": 3.79, "c": 6.705, "beta": 94.38}, "sites": [["Sr", "4i", 0.144, 0, 0.4115], ["Sr", "4i", 0.346, 0, 0.1121], ["N", "4i", 0.2545, 0, 0.7516], ["N", "4i", 0.4781, 0, 0.4156]], "relaxed_in": "r²SCAN", "starting_structure": "a measured one from the Crystallography Open Database"}, "ground_state": {"method": "r²SCAN", "program": "dft", "energy_above_hull_meV_per_atom": 0, "magnetic_order": "antiferromagnetic"}, "notes_on_the_results": {"notes": ["Of the sites that DFT relaxed, the cheapest is N1.", "Relaxing moves the nearest atoms: 6 Sr by 0.20 Å outwards on average.", "The crystal's gap in r²SCAN is 0.57 eV, and the vacancy leaves 2.0 electrons in it, about 0.3 eV above the valence band (from 0.1 to 0.8 eV in this cell).", "A learned potential (PET-OMat) gave DFT its first guesses, and found no other low minimum by pushing the atoms around this vacancy. Also relaxed: N2, 0.61 eV higher (its largest move is N's 0.60 Å and its shortest new contact is N–Sr at 3.09 Å).", "The remaining notes are on the crystal's structure and ground state.", "Where a spin is spread over several atoms, as here, the gap in r²SCAN was typically about half of HSE06's in our tests."]}, "run_times": {"this_property": ["The learned potential PET-OMat, relaxations of a supercell with a vacancy (63 atoms, 2 defect positions): 44 s on 16 vCPUs (AMD EPYC).", "r²SCAN relaxation in a fixed cell, 4 runs (8 k-points, spin-polarised): from 71 s (64 atoms, 5 steps) to 2.6 min (63 atoms, 7 steps) on 16 vCPUs, summing to 7.9 min.", "r²SCAN single point, 7 runs (spin-polarised): from 11 s (16 atoms, 32 k-points) to 7.9 min (63 atoms, 36 k-points) on 16 vCPUs (Intel Xeon), summing to 18 min.", "Together these used 7.2 vCPU-hours.", "Its runs, timed or not, include those on the perfect crystal, but not any shared ones behind its element's energy."]}}